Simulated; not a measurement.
{"formula": "CaSc2Pd9", "space_group": "R-3m", "property": "optical response and colour of a metal", "method": {"name": "r²SCAN", "program": "dft", "known_error": "In our tests on 21 metals, its reflectance near 633 nm missed the measured one by 4 percentage points in the median, but by 19 to 28 in copper, TiN and AuAl₂, and in an earlier test by 38 in VN."}, "notes": ["The spectrum is that of independent particles, without local fields or spin–orbit coupling. The free electrons' damping isn't calculated, but taken as 0.1 eV. The transitions between bands are smeared by 0.1 eV, and their lifetimes, which would smooth peaks and dips, are left out.", "A reflectance is a flat surface's at normal incidence, and the colour is that of its mirror reflection in daylight. They and ε are means over polarisations. The film is free-standing and has that mean ε, and the sunlight is AM1.5G. The sphere is far smaller than the wavelength, and a value for a range is a mean over photon energy. The dip is the lowest clear local minimum from 390 to 750 nm, and its place is only rough.", "The lowest plasmon is taken as the first energy at which ε₁ rises through zero with an ε₂ under 2, or under 5 if that zero is sharp. The strongest peak of energy loss can lie far higher. Over 8 eV ε₁ often grazes zero, so the plasmon can be many eV wide, and another zero could have counted. Its energy hasn't been tested against measurement."], "structure": {"cell": {"a": 5.262, "c": 26.262}, "sites": [["Ca", "3a", 0, 0, 0], ["Sc", "6c", 0, 0, 0.1405], ["Pd", "3b", 0, 0, 0.5], ["Pd", "6c", 0, 0, 0.3335], ["Pd", "18h", 0.1644, 0.8356, 0.2462]], "relaxed_in": "r²SCAN", "starting_structure": "a guess, made by putting other elements into a known structure and scaling its cell"}, "values": {"unscreened_plasma_energy_of_free_electrons_eV": 3.43, "least_unscreened_plasma_energy_over_polarisations_eV": 2.54, "polarisation_of_plasmon_and_onset": "across c", "lowest_plasmon_eV": 8.67, "interband_onset_eV": null, "reflectance_percent": {"450 nm": 53, "550 nm": 55, "633 nm": 60, "650 nm": 61}, "permittivity_at_633_nm": {"ε1": -6.2, "ε2": 19}, "dip_in_reflectance": {"wavelength_nm": 460, "reflectance_percent": 53}, "interband_ε2": {"0.5 eV": 64, "0.75 eV": 44, "1 eV": 46, "1.25 eV": 40, "1.5 eV": 32, "2 eV": 19, "3 eV": 14, "5 eV": 5.8}, "plasmonic_quality_−ε1/ε2_at_633_nm": 0.32, "colour_CIELAB": {"L*": 80, "a*": 2, "b*": 3, "C*": 4}, "sunlight_absorbed_by_an_opaque_piece_percent": 38, "daylight_through_a_10_nm_film_percent": 26, "width_of_hyperbolic_range_eV": 0.0, "absorption_of_a_small_sphere_in_water_um2_per_um3": {"400 to 700 nm": 16, "700 to 1350 nm": 4.4}, "mean_interband_ε2_from_800_to_2500_nm": 44}, "ground_state": {"method": "r²SCAN", "program": "dft", "energy_above_hull_meV_per_atom": 184, "magnetic_order": "none"}, "notes_on_the_results": {"notes": ["The free electrons' plasma energy is 3.43 eV (3.8 across c and 2.5 along c). The plasmon is given for light polarised across c, where the crystal conducts best. With the transitions between bands, the lowest plasmon lies at 8.67 eV, where that polarisation's ε₁ rises through zero and ε₂, with the free electrons' part, is 1.3.", "For light polarised across c, the ε₂ of the transitions between bands is already over 1 at 0.3 eV, the lowest energy that is looked at, so no onset is given. A clear window, in which it stays under 1 just above the plasmon, is looked for only where the plasmon lies under 5 eV.", "At 633 nm, depending on the polarisation, it reflects 57% across c and 66% along c, a contrast of 9 points.", "The absorption of a small sphere of it in water has no strong, clear peak between 0.5 and 5 eV, but rises to 90 μm² per μm³ by 5 eV. The sphere's plasmon needs ε₁ near −3.5 and a small ε₂.", "From 0.43 eV to 1.10 eV, ε₁ is negative for one polarisation and positive for another. But to count as hyperbolic it has to be larger in size than ε₂ in both, and no such range is 0.05 eV wide. Within that stretch it comes nearest at 0.73 eV, where ε is −25 + 44i across c and 30 + 52i along c."]}, "run_times": {"this_property": ["r²SCAN single point with independent-particle optics (12 atoms, 256 k-points, 220 bands, k·p interpolation between the k-points): 3.3 min on 4 vCPUs (Intel Xeon)."]}}